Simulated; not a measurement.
{"formula": "WC", "space_group": "P-6m2", "property": "relaxed structure and ground state", "method": {"name": "r²SCAN", "program": "dft", "spin_orbit_shift_from": {"band gap": "r²SCAN+SOC", "formation energy": "r²SCAN+SOC"}, "in_general": "The crystal is relaxed with density functional theory in a plane-wave PAW code, using r²SCAN, a meta-GGA functional, with spin. DFT starts from a learned potential's guess (PET-MAD or PET-OMat) where that lies near the starting structure, and from the starting structure too where the guess goes far. A few collinear magnetic orders are tried wherever a moment survives, and the relaxation keeps the starting symmetry unless such an order lowers it. All this is at 0 K, for perfectly ordered crystals, without zero-point energy, spin–orbit coupling, a Hubbard U or long-range dispersion forces."}, "structure": {"cell": {"a": 2.912, "c": 2.836}, "sites": [["W", "1a", 0, 0, 0], ["C", "1d", "1/3", "2/3", 0.5]], "relaxed_in": "r²SCAN", "starting_structure": "a measured one from the Crystallography Open Database", "before_relaxation": {"space_group": "P-6m2", "cell": {"a": 2.906, "c": 2.838}, "sites": [["W", "1a", 0, 0, 0], ["C", "1d", "1/3", "2/3", 0.5]]}}, "values": {"volume_Å3_per_atom": 10.42, "density_g_per_cm3": 15.61, "formation_energy_eV_per_atom": -0.177, "cohesive_energy_eV_per_atom": 7.97, "band_gap_eV": 0.0, "formation_energy_with_spin_orbit_eV_per_atom": -0.154, "band_gap_with_spin_orbit_eV": 0.0, "magnetic_order": "none"}, "measured": ["Measured at 300 K: a = 2.906 Å and c = 2.838 Å (Litasov et al., Journal of Applied Physics, 2010; COD 1501516). The relaxed volume is 0.3% larger."], "notes_on_the_results": {"notes": ["Relaxed WC: space group P-6m2, 2 atoms in the primitive cell, 10.42 Å³ per atom, 15.61 g/cm³", "Neighbours: W has 6 C at 2.20 Å and 8 W (2 at 2.84 and 6 at 2.91 Å) [WC₆ trigonal prism]. C has 6 W at 2.20 Å.", "Formation energy: −0.177 eV per atom, from bcc W (space group Im-3m) and graphite (space group P6_3/mmc).", "Cohesive energy: 7.97 eV per atom, from free atoms. The elements' own are W 7.97, C 7.61. The calculated values leave out spin–orbit coupling.", "Magnetism: no moments. No lower state came from starting with parallel spins.", "Band gap (r²SCAN): none, so it is a metal. Its electrons could fill whole bands, but these overlap the next by at least 1.35 eV. The density of states at the Fermi level, averaged over about 0.1 eV, is 0.14 per eV per atom.", "In r²SCAN it is a metal with spin–orbit coupling and without it. The coupling lowers the density of states at the Fermi level by 0.01 per eV per atom, to 0.13.", "In r²SCAN the coupling raises the formation energy by 0.023 eV per atom, to −0.154."]}, "run_times": {"this_calculation": ["r²SCAN single point, 4 runs (2 atoms): from 2 s (15×15×15 k-mesh, light settings) to 10 s (15×15×15 k-mesh, spin-polarised, light settings) on 4 vCPUs (Intel Xeon), summing to 21 s.", "r²SCAN relaxation, 2 runs (2 atoms): 22 s (23×23×23 k-mesh, 4 steps) and 23 s (5,202 k-points, 6 steps) on 4 vCPUs (Intel Xeon).", "r²SCAN single point with band energies (2 atoms, 14×14×14 k-mesh, bands at 642 k-points): 5 s on 4 vCPUs (Intel Xeon).", "r²SCAN single point with density of states (2 atoms, 20×20×20 k-mesh): 6 s on 4 vCPUs (Intel Xeon).", "r²SCAN+SOC single point with density of states (2 atoms, 20×20×20 k-mesh): 26 s on 16 vCPUs (Intel Xeon).", "Together these used 12 vCPU-minutes."]}}